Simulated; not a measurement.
{"formula": "AgIn5Se8", "space_group": "P-42m", "property": "point defect", "of": {"defect": "interstitial Ag"}, "method": {"name": "r²SCAN+rVV10 supercell at one k-point, searched from several starting structures in PBEsol, corrected for its size, and set against HSE06's band edges", "program": "VASP 6.6.1, with our DFT code for the band edges and the permittivity, and pydefect 0.10.1 for the correction"}, "notes": ["Charges from +3 to −1 were calculated, in a supercell of 56 atoms whose images lie 11.6 Å apart. There, at one mean-value k-point, away from Γ, VASP relaxed 13 defect structures with PBEsol, and then, with r²SCAN+rVV10, the best at each charge that the defect held. A relaxation stops, often at its first step in the second functional, once it is predicted to gain under 4 meV more in the first or 8 meV in the second, and that gain is counted. One that runs out of steps may have up to 50 meV left. The size correction (after Kumagai and Oba) uses a static permittivity of 10.4 to 11.5 by axis.", "Where Ag has a partly filled d or f shell, its levels are less sure, since r²SCAN misplaces such a shell.", "The remaining notes are on the crystal's structure and ground state.", "A real form can lie above another if it is made at high pressure or temperature. DFT can also misrank two forms, as r²SCAN puts rutile above anatase, and hcp Co above bcc.", "r²SCAN+rVV10 puts Cu's and Ag's filled d levels too high, so such a compound's gap is typically 0.6 to 1.1 eV too narrow, and can close."], "caution": "Some of these results are doubtful; see the notes after them.", "structure": {"cell": {"a": 5.799, "c": 11.761}, "sites": [["Ag", "1a", 0, 0, 0], ["In", "1b", 0.5, 0.5, 0.5], ["In", "4m", 0, 0.5, 0.2453], ["Se", "4n", 0.225, 0.225, 0.3883], ["Se", "4n", 0.2754, 0.2754, 0.8836]], "relaxed_in": "r²SCAN+rVV10", "starting_structure": "a measured one from the Crystallography Open Database"}, "values": {"host_band_gap_eV": 1.18, "stable_charges": [1, 0], "transition_levels": [{"charges": "+1/0", "above_valence_band_eV": 1.17, "below_conduction_band_eV": 0.02, "kind": "shallow donor"}], "formation_energy_with_fermi_level_at_valence_band_top_eV": {"+2": -0.43, "+1": -0.81, "0": 0.36}, "formation_energy_with_fermi_level_in_mid_gap_eV": -0.22, "growth_for_these_energies": {"favours_the_defect": "most", "chemical_potentials_from_elements_at_0_K_eV": {"Ag": 0.0}, "in_equilibrium_with": ["elemental Ag"]}, "opposite_growth": {"chemical_potentials_from_elements_at_0_K_eV": {"Ag": -0.34}, "in_equilibrium_with": ["elemental Se", "solid AgIn₃Se₅ (structure by analogy)", "solid In₂Se₃ (structure by analogy)"], "adds_to_formation_energy_eV": 0.34}}, "ground_state": {"method": "r²SCAN+rVV10", "program": "our DFT code", "energy_above_hull_meV_per_atom": 6, "magnetic_order": "none"}, "notes_on_the_results": {"notes": ["Aligned by the mean electrostatic potential, HSE06's valence-band top lies 0.36 eV below r²SCAN+rVV10's, and its conduction-band bottom 0.19 eV above r²SCAN+rVV10's, whose gap is 0.63 eV with the supercell's settings. Unless it is said below, a deep level stays put while those edges move, so its depth changes by that edge's shift.", "The level (+1/0) is shallow: no deeper state of its electron was found by a search that began in PBEsol, and a hydrogen-like model with a calculated band mass of 0.14 free-electron masses binds it by roughly 0.016 eV.", "At a charge of +1, it has 4 Se at 2.62 Å.", "These energies put the crystal 2 meV per atom above its competing phases of other formulas, which is within the functional's error, so it is taken as level with them, which narrows the chemical potentials' range or fixes them.", "With the Fermi level at the valence-band top, the formation energy is 1.00 eV at a charge of +3 and 3.13 eV at −1. By these runs those charges are never stable, and in a larger cell the defect may not keep them.", "With the Fermi level less than 0.81 eV above the valence-band top its energy is below zero, so it would form until it had pushed the Fermi level back.", "At a charge of +2, where it isn't stable, the last carriers may be the band's own, which only so small a cell holds near the defect. Only its likeliest places were calculated, so a lower one may have been missed. Only the nearest neighbours are listed, so longer bonds may be left out.", "The remaining notes are on the crystal's structure and ground state.", "The crystal lies 6 meV per atom above another structure of this formula, one built by analogy with a form of AgIn₅S₈, in space group F-43m."], "on_the_method": {"known_error": "This sort of defect wasn't checked systematically, but donors' levels deeper than 0.1 eV were 0.4 eV from measured ones on average, and anion vacancies' 0.6 eV; formation energies were 0.5 eV off for Schottky and Frenkel pairs, nearly all in halides, and a like calculation of neutral oxygen vacancies was 0.8 eV off."}}, "run_times": {"this_property": ["Our DFT code, r²SCAN single point, 2 runs (14 atoms): 17 s (32 k-points) and 29 s (100 k-points) on 4 vCPUs (AMD EPYC).", "Our DFT code, r²SCAN single point with band energies (14 atoms, 64 k-points, bands at 59 k-points): 21 s on 16 vCPUs (AMD EPYC).", "Our DFT code, r²SCAN single point with band energies (14 atoms, 64 k-points, bands at 14 k-points): 31 s on 4 vCPUs (AMD EPYC).", "Our DFT code, HSE06 single point with band energies (14 atoms, 75 k-points, bands at 2 k-points): 4.1 min on 16 vCPUs (AMD EPYC).", "Our DFT code, r²SCAN single point with band energies (14 atoms, 75 k-points, bands at 4 k-points): 15 s on 4 vCPUs (AMD EPYC).", "Our DFT code, r²SCAN DFPT Γ-point phonons, permittivity and Born charges with their ground state (14 atoms, 100 k-points, 405-point k-mesh for the density and further k-points of its own for the field's response): 4.1 min on 16 vCPUs (AMD EPYC).", "pydefect, finite-size charge corrections, 15 runs: 2 to 3 s each on 4 vCPUs (AMD EPYC), summing to 32 s.", "Its runs, timed or not, include those on the perfect crystal, and any on an element, but not those behind its hull of competing phases."]}}